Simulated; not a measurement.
{"formula": "CsPbCl3", "space_group": "Pm-3m", "property": "relaxed structure and ground state", "method": {"name": "r²SCAN+D4", "program": "dft", "in_general": "The crystal is relaxed with density functional theory in a plane-wave PAW code, using r²SCAN+D4, with spin. That is r²SCAN, a meta-GGA functional, with the D4 correction for dispersion forces. DFT starts from a learned potential's guess (PET-MAD or PET-OMat) where that lies near the starting structure, and from the starting structure too where the guess goes far. A few collinear magnetic orders are tried wherever a moment survives, and the relaxation keeps the starting symmetry unless such an order lowers it. All this is at 0 K, for perfectly ordered crystals, without zero-point energy, spin–orbit coupling or a Hubbard U. D4 adds an attraction between pairs of atoms, whose strength goes by their elements, their numbers of neighbours and their estimated charges, and a term for triples. For many elements the pairs' strength can change abruptly with the number of neighbours, which put steps of up to 40 meV per atom in the energies of their measured crystals as we scaled the cells. Such steps turned up with Be, Na, Mg, K, Ca, Cr, Mn, Fe, Co, Ni, Rb, Sr, Tc, Ru, Pd, In, Sn, Cs, Ba, Eu, Re, Os, Tl and Pb, though seldom with some of them. Smaller ones, of up to about 7 meV per atom, also turned up with some of the other elements, most often Mo and W.", "caveats": ["Spin–orbit coupling, which is left out, may narrow this gap. In our tests on 186 insulators with lead, pooled over methods from PBE and r²SCAN to hybrids and G₀W₀, it took 0.3 eV off the gap in the median, and up to 1.4."]}, "notes": ["The dispersion term of r²SCAN+D4 can change abruptly with an atom's number of neighbours. As we scaled measured crystals' cells, this put steps of up to 5 meV per atom in the energies of some with Cs, and of up to 13 meV per atom in the energies of some with Pb. We didn't check this crystal or its elements' references for such a step. One could make its cell and energy wrong."], "values": {"volume_Å3_per_atom": 36.14, "density_g_per_cm3": 4.1, "formation_energy_eV_per_atom": -1.798, "band_gap_eV": 2.41, "least_direct_gap_eV": 2.41, "magnetic_order": "none"}, "structure": {"cell": {"a": 5.654}, "sites": [["Cs", "1a", 0, 0, 0], ["Pb", "1b", 0.5, 0.5, 0.5], ["Cl", "3c", 0, 0.5, 0.5]], "relaxed_in": "r²SCAN+D4", "starting_structure": "a calculated one from the Materials Project", "before_relaxation": {"space_group": "Pm-3m", "cell": {"a": 5.68}, "sites": [["Cs", "1a", 0, 0, 0], ["Pb", "1b", 0.5, 0.5, 0.5], ["Cl", "3c", 0, 0.5, 0.5]]}}, "notes_on_the_results": {"notes": ["Relaxed CsPbCl₃: space group Pm-3m, 5 atoms in the primitive cell, 36.14 Å³ per atom, 4.10 g/cm³", "Neighbours: Cs has 12 Cl at 4.00 Å [CsCl₁₂ cuboctahedron]. Pb has 6 Cl at 2.83 Å [PbCl₆ octahedron]. Cl has 2 Pb at 2.83 Å (180° apart) and 4 Cs at 4.00 Å.", "Formation energy: −1.798 eV per atom, from bcc Cs (space group Im-3m), fcc Pb (space group Fm-3m) and Cl₂ molecules.", "Magnetism: no moments survive from a start with parallel spins.", "Band gap (r²SCAN+D4): 2.41 eV, direct, at R. Spin–orbit coupling, which is left out, may narrow this gap. In our tests on 186 insulators with lead, pooled over methods from PBE and r²SCAN to hybrids and G₀W₀, it took 0.3 eV off the gap in the median, and up to 1.4."]}, "run_times": {"this_calculation": ["r²SCAN+D4 single point (5 atoms, 54 k-points, spin-polarised): 9 s on 4 vCPUs (Intel Xeon).", "r²SCAN+D4 relaxation, 2 runs (5 atoms): 9 s (256 k-points, 3 steps) and 16 s (54 k-points, 4 steps) on 4 vCPUs.", "r²SCAN+D4 single point with band energies, 2 runs (5 atoms, 54 k-points): 2 s (bands at 11 k-points) and 3 s (bands at 36 k-points) on 4 vCPUs (AMD EPYC).", "Together these used 2.6 vCPU-minutes."]}}